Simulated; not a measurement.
{"formula": "BaZnSe2", "space_group": "P4_2/m", "property": "band gap under pressure", "method": {"name": "r²SCAN+rVV10, from cells of slightly less and more volume with the shape and atoms relaxed, at 0 K", "program": "dft", "known_error": "In our tests of r²SCAN on nine mostly stiff crystals without moments, the gap's dE/d ln V was on average 1.0 eV from the measured one and its dE/dP 7 meV per GPa, though a soft crystal's error per GPa can be many times that."}, "notes": ["The remaining notes are on the crystal's structure and ground state.", "The gap in r²SCAN+rVV10 is typically 20 to 30% too narrow, by our tests."], "caution": "Some of these results are doubtful; see the notes after them.", "values": {"gap_slope_with_pressure_meV_per_GPa": 0.3, "gap_slope_with_log_volume_eV": -0.01, "least_direct_gap_slope_with_log_volume_eV": null, "hydrostatic_bulk_modulus_GPa": 26.6}, "structure": {"cell": {"a": 7.24, "c": 5.315}, "sites": [["Ba", "2c", 0, 0.5, 0], ["Zn", "2e", 0, 0, 0.25], ["Se", "4j", 0.2568, 0.1367, 0]], "relaxed_in": "r²SCAN+rVV10", "starting_structure": "a calculated one from the Alexandria database"}, "ground_state": {"method": "r²SCAN+rVV10", "program": "dft", "energy_above_hull_meV_per_atom": 150, "band_gap_eV": 2.22, "magnetic_order": "none"}, "notes_on_the_results": {"notes": ["With 2% less and more volume (steps of 0.02 in ln V), and the shape and atoms relaxed, the pressure changes by +0.55 and −0.51 GPa, which is a bulk modulus of 26.6 GPa. Each 1% of volume changes a by 0.42% and c by 0.16%.", "The r²SCAN+rVV10 gap changes by −1 meV when squeezed and by −1 meV when stretched, so dE/d ln V is −0.01 eV and dE/dP is 0.3 meV per GPa. The two sides differ, so that slope is rough.", "The least direct gap changes by −5 meV when squeezed and by −16 meV when stretched. Those make no single slope. The squeezed side alone gives a dE/d ln V of 0.23 eV and the stretched side −0.82, and neither counts as a result.", "A slope of under 1 eV in the volume is within the method's error, so even its sign is unsure.", "The remaining notes are on the crystal's structure and ground state.", "Another structure of this formula, one built by analogy with a form of BaHgSe₂, in space group Pmc2_1, lies 56 meV per atom below the crystal."]}, "run_times": {"this_property": ["r²SCAN+rVV10 relaxation in a fixed cell, 5 runs (8 atoms, 175 k-points): from 7 s (1 step) to 12 s (3 steps) on 16 vCPUs (Intel Xeon), summing to 46 s.", "r²SCAN+rVV10 single point with band energies, 3 runs (8 atoms, 48 k-points, bands at 34 k-points): 9 s each on 4 vCPUs (Intel Xeon), summing to 27 s.", "Together these used 14 vCPU-minutes."]}}